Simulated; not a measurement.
{"formula": "Ti3VIr6", "space_group": "P2_1/m", "property": "Mössbauer parameters", "of": {"nucleus": "193Ir"}, "method": {"name": "r²SCAN", "program": "dft", "known_error": "These runs use the DFT code's usual PAW data, as the ground state did."}, "notes": ["The hyperfine field rests on the calculated magnetic order, leaves out its orbital and dipolar parts, which can be as large, and isn't given as a value. It has hardly been tested at this nucleus, and may be several times off.", "Spin–orbit coupling is left out, which can move the gradients at and beside Ir. In our tests it moved some heavy elements' by next to nothing, and Bi's in Bi₂Se₃ by over half.", "The gradients are those of the magnetic state, whose order, uneven filling of the orbitals or slight distortion can give a site a gradient or an asymmetry that the structure's symmetry forbids.", "The remaining notes are on the crystal's structure and ground state.", "r²SCAN can give a metal moments that are too large, or that the real one lacks, and can choose the wrong order."], "caution": "The crystal's structure or ground state is in some doubt; see the notes after the results.", "structure": {"cell": {"a": 7.438, "b": 4.397, "c": 9.56, "beta": 111.62}, "sites": [["Ti", "2e", 0.0722, 0.25, 0.2125], ["Ti", "2e", 0.3055, 0.25, 0.025], ["Ti", "2e", 0.6554, 0.25, 0.6327], ["V", "2e", 0.8876, 0.25, 0.433], ["Ir", "2e", 0.0799, 0.25, 0.716], ["Ir", "2e", 0.2716, 0.25, 0.5057], ["Ir", "2e", 0.4844, 0.25, 0.8276], ["Ir", "2e", 0.5165, 0.25, 0.3344], ["Ir", "2e", 0.7044, 0.25, 0.1349], ["Ir", "2e", 0.8808, 0.25, 0.9195]], "relaxed_in": "r²SCAN", "starting_structure": "a calculated one from the Alexandria database"}, "values": {"sites": {"Ir1": {"isomer_shift_mm_per_s": 0.93, "quadrupole_splitting_mm_per_s": 1.03, "Vzz_1e21_V_per_m2": 6.56, "asymmetry": 0.3, "Vzz_axis": "at 25° to its shortest bond (to V)", "contact_hyperfine_field_T": null}, "Ir2": {"isomer_shift_mm_per_s": 1.16, "quadrupole_splitting_mm_per_s": -1.2, "Vzz_1e21_V_per_m2": -7.05, "asymmetry": 0.8, "Vzz_axis": "towards a neighbouring Ir", "contact_hyperfine_field_T": null}, "Ir3": {"isomer_shift_mm_per_s": 0.59, "quadrupole_splitting_mm_per_s": -2.4, "Vzz_1e21_V_per_m2": -14.8, "asymmetry": 0.58, "Vzz_axis": "along b", "contact_hyperfine_field_T": null}, "Ir4": {"isomer_shift_mm_per_s": 1.01, "quadrupole_splitting_mm_per_s": 1.69, "Vzz_1e21_V_per_m2": 10.7, "asymmetry": 0.39, "Vzz_axis": "at 34° to its shortest bond (to V)", "contact_hyperfine_field_T": null}, "Ir5": {"isomer_shift_mm_per_s": 0.87, "quadrupole_splitting_mm_per_s": 2.08, "Vzz_1e21_V_per_m2": 13.3, "asymmetry": 0.33, "Vzz_axis": "towards a neighbouring Ti", "contact_hyperfine_field_T": null}, "Ir6": {"isomer_shift_mm_per_s": 1.2, "quadrupole_splitting_mm_per_s": 1.37, "Vzz_1e21_V_per_m2": 8.61, "asymmetry": 0.46, "Vzz_axis": "at 62° to its shortest bond (to Ti)", "contact_hyperfine_field_T": null}}, "mean_isomer_shift_mm_per_s": 0.96}, "ground_state": {"method": "r²SCAN", "program": "dft", "energy_above_hull_meV_per_atom": 78, "magnetic_order": "antiferromagnetic", "kind_of_order_is_decided_in_this_method": false}, "notes_on_the_results": {"notes": ["The parameters are for atoms at rest. Velocities are for the γ ray of 73 keV. The splitting has the sign of eQVzz, for the ground level's tabulated quadrupole moment Q of +751 mb (Stone, IAEA, INDC(NDS)-0833, 2021). A site's number counts its element's sites in the structure's order.", "At Ir1 the calculation gives a contact hyperfine field of size 13.5 T.", "At Ir2 the calculation gives a contact hyperfine field of size 12.3 T.", "At Ir3 the calculation gives a contact hyperfine field of size 0.4 T.", "At Ir4 the calculation gives a contact hyperfine field of size 1.6 T.", "At Ir5 the calculation gives a contact hyperfine field of size 5.3 T.", "At Ir6 the calculation gives a contact hyperfine field of size 2.6 T.", "By Löwdin's projections in the DFT code, Ir3's d orbitals hold 7.93 electrons, and dxy + dx²−y² − (dxz + dyz)/2 − dz² is −0.02, with z along the axis of Vzz; Ir4's d orbitals hold 7.97 electrons, and dxy + dx²−y² − (dxz + dyz)/2 − dz² is −0.08, with z along the axis of Vzz; Ir5's d orbitals hold 7.95 electrons, and dxy + dx²−y² − (dxz + dyz)/2 − dz² is +0.03, with z along the axis of Vzz. These counts move charge from anions to cations, so they compare only between sites with like neighbours, and to about 0.03 electron. A positive imbalance makes Vzz more positive, but uneven p orbitals, which aren't counted, often outweigh it.", "The isomer shift is against Ir metal, from the density at the nucleus by a straight line that is fitted to the measured shifts of 7 sites. So few sites make the known error itself unsure, and five of them are complex ions, which we calculated in salts of our own choice.", "The remaining notes are on the crystal's structure and ground state.", "The magnetic order is undecided, since the lowest states are too close to rank with confidence."]}, "run_times": {"this_property": ["r²SCAN single point with electric field gradients (40 atoms, 180 k-points, spin-polarised): 9.1 min on 16 vCPUs (Intel Xeon).", "r²SCAN single point with electric field gradients on a coarser k-mesh as a check (40 atoms, 96 k-points, spin-polarised): 4.5 min on 16 vCPUs (Intel Xeon).", "r²SCAN single point (40 atoms, 168 k-points, spin-polarised): 11 min on 16 vCPUs (Intel Xeon).", "Together these used 6.6 vCPU-hours."]}}